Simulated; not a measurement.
{"formula": "YSc2SiC", "space_group": "P4/mmm", "property": "plasma frequency and Fermi velocity", "method": {"name": "r²SCAN", "program": "The DFT code and BoltzTraP2 26.3.1", "known_error": "In our tests on 28 metals, its plasma frequencies missed the measured ones by 13% in the median and were mostly too high, most of all in the magnets Fe and FeSn, at 1.7 and 2.6 times the measured."}, "notes": ["BoltzTraP2 interpolated the bands from 210 irreducible k-points. The sums over the Fermi surface are at 300 K, without spin–orbit coupling. The plasma frequency is Drude's, unscreened. All electrons are taken to have one mean free path λ, which isn't calculated. Correlations that make electrons heavier are left out."], "structure": {"cell": {"a": 4.455, "c": 4.766}, "sites": [["Y", "1a", 0, 0, 0], ["Sc", "2e", 0, 0.5, 0.5], ["Si", "1c", 0.5, 0.5, 0], ["C", "1b", 0, 0, 0.5]], "relaxed_in": "r²SCAN", "starting_structure": "a calculated one from the Alexandria database"}, "values": {"plasma_frequency_eV": 3.11, "rms_fermi_velocity_1e5_m_per_s": 3.91, "resistivity_times_mean_free_path_1e-16_ohm_m2": 20.2, "lowest_plasma_frequency_eV": 3.07, "highest_plasma_frequency_eV": 3.14, "resistivity_times_mean_free_path_along_best_axis_1e-16_ohm_m2": 19.6, "resistivity_times_mean_free_path_along_worst_axis_1e-16_ohm_m2": 21.4}, "ground_state": {"method": "r²SCAN", "program": "dft", "energy_above_hull_meV_per_atom": 102, "magnetic_order": "none"}, "notes_on_the_results": {"notes": ["The plasma frequency is 3.14 eV in the ab plane and 3.07 along c, with a root mean square of 3.11. On their own k-mesh, these sums have 0.46 states per eV and atom at the Fermi level.", "The resistivity times λ is 19.6 × 10⁻¹⁶ Ω m² in the ab plane and 21.4 along c, with a harmonic mean of 20.2."]}, "run_times": {"this_property": ["r²SCAN single point with band energies, 3 runs (5 atoms, 490 k-points): from 8 s (bands at 90 k-points) to 13 s (bands at 320 k-points) on 4 vCPUs (Intel Xeon), summing to 32 s.", "BoltzTraP2, band interpolation and Boltzmann transport, 2 runs (5 atoms, 5 bands): 2 s (90 irreducible k-points) and 3 s (210 irreducible k-points) on 4 vCPUs (AMD EPYC).", "Together these used 2.5 vCPU-minutes."]}}